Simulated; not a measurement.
{"formula": "YGaBr", "space_group": "P-3m1", "property": "orbital make-up of the electronic states", "method": {"name": "r²SCAN+rVV10, with Löwdin's projections of the states", "program": "our DFT code", "known_error": "In our tests on 61 crystals, our DFT code and VASP agreed within 0.05 eV on a centre and 1 point on a share nine times in ten, but another choice of orbitals often changes a share by 10 to 60% of itself, and typically moves a centre by 0.1 eV, or by 0.3 for an early metal's d and 0.7 for a metal's p."}, "notes": ["Our DFT code projects the states on free atoms' orbitals, made orthogonal by Löwdin's method, and our own script averages over energy, so counts and shares are approximate.", "A shell's centre is the mean energy of the middle 80% of its filled states, over all its element's atoms, and its marks are the means around their 10% and 90% points. Its count includes its share of the bonds, so a formally empty shell has one too.", "Energies are from the Fermi level, and states are counted down to −17 eV. A shell may have gaps between its marks, so its centre is a mean and needn't be a level. Weight in a distant band can pull a mark far out, and the centre too.", "Densities of states are of both spins, and are converged to about 5%, except beside narrow peaks and in dips. Those at the Fermi level are averaged over about 0.1 eV, so beside a steep edge they take in its tail.", "The rest of the states lies in shells that aren't named, such as most elements' outer s, or in no orbital, as between the atoms. Most metals' empty p shells aren't projected on, so their neighbours' counts and shares take in part of that weight.", "The d shell of Y is wide enough to take in part of the neighbours' states, so its weight in the filled states and at the Fermi level can be too high.", "These states are calculated without spin–orbit coupling, which would split Br 4p."], "structure": {"cell": {"a": 4.083, "c": 10.683}, "sites": [["Y", "2c", 0, 0, 0.1913], ["Ga", "2d", "1/3", "2/3", 0.0315], ["Br", "2d", "1/3", "2/3", 0.644]], "relaxed_in": "r²SCAN+rVV10", "starting_structure": "a calculated one, made by putting other elements into a structure from the Materials Project or the Crystallography Open Database and relaxing it with the learned potential PET-OMat"}, "values": {"filled_shells": {"Y 4d": {"electrons_per_atom": 1.9, "centre_eV": -3.11, "lower_mark_eV": null, "upper_mark_eV": -0.6}, "Ga 4s": {"electrons_per_atom": 1.0, "centre_eV": -7.19, "lower_mark_eV": -9.7, "upper_mark_eV": -3.4}, "Ga 4p": {"electrons_per_atom": 2.4, "centre_eV": -2.99, "lower_mark_eV": null, "upper_mark_eV": -1.0}, "Br 4p": {"electrons_per_atom": 5.3, "centre_eV": -4.9, "lower_mark_eV": -5.7, "upper_mark_eV": -4.2}}, "states_at_the_fermi_level_per_eV_per_atom": 0.18, "mean_states_per_eV_per_atom_in_ranges_from_the_fermi_level": {"−1.5 to 0 eV": 0.28, "−0.3 to 0 eV": 0.15, "0 to 0.3 eV": 0.17, "0 to 1.5 eV": 0.22}, "shares_at_the_fermi_level_percent": {"Y 4d": 73, "Ga 4p": 13, "Br 4p": 7, "Ga 4s": 1, "the rest": 5}, "states_at_the_fermi_level_per_eV_per_atom_of_its_element": {"Y 4d": 0.4, "Ga 4s": 0.008, "Ga 4p": 0.074, "Br 4p": 0.037}}, "ground_state": {"method": "r²SCAN+rVV10", "program": "our DFT code", "energy_above_hull_meV_per_atom": 0, "magnetic_order": "none"}, "notes_on_the_results": {"notes": ["Part of Y 4d lies far down, among the s bands, which pull its lower mark down to −8.6 eV, so that isn't given as a value.", "Part of Ga 4p lies far down, among the s bands, which pull its lower mark down to −7.5 eV, so that isn't given as a value.", "Within 1.5 eV of the Fermi level the density of states, per eV and atom and averaged over about 0.1 eV, is highest (0.53) at −1.15 eV. It stays above half of that from −1.33 to −0.63 eV. Within 1.5 eV of the Fermi level it is lowest (0.15) at −0.20 eV."]}, "run_times": {"this_property": ["Our DFT code, r²SCAN+rVV10 single point with density of states (6 atoms, 400 k-points, 2,166-point k-mesh for the density of states): 13 s on 16 vCPUs (Intel Xeon)."]}}